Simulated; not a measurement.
{"formula": "NiV9O15", "space_group": "P-1", "property": "magnetic ground state among collinear orders", "method": {"name": "r²SCAN+U (U = 2.4 eV on Ni and 1 eV on V)", "program": "dft", "known_error": "On oxides and halides with a U in our tests, it told rightly whether a magnet has a net moment or is an antiferromagnet in 158 of 184, missed measured ordered moments by 0.3 μB on average, and gave an order to 10 of 11 that really have none. Its competing phases and elements may have used one too. Put on one zero, their energies agreed within 0.13 meV per atom in nine of ten, but about one magnetic run in fifty ended in another state."}, "notes": ["The moments are spins alone, and a site's is that within a sphere whose radius is about 0.4 of its atom's shortest bond.", "A label such as V1 counts that element's sites, in the structure's order.", "The polarisation is averaged over about 0.1 eV."], "caution": "Some of these results are doubtful; see the notes after them.", "structure": {"cell": {"a": 7.411, "b": 8.69, "c": 8.937, "alpha": 80.84, "beta": 71.94, "gamma": 66.97}, "sites": [["Ni", "2i", 0.1673, 0.2418, 0.2193], ["V", "2i", 0.0334, 0.1595, 0.9787], ["V", "2i", 0.0636, 0.038, 0.6173], ["V", "2i", 0.1307, 0.3594, 0.5754], ["V", "2i", 0.2299, 0.5605, 0.1807], ["V", "2i", 0.2673, 0.4435, 0.8217], ["V", "2i", 0.3287, 0.7615, 0.7816], ["V", "2i", 0.37, 0.6408, 0.4215], ["V", "2i", 0.4313, 0.9611, 0.3773], ["V", "2i", 0.4765, 0.8387, 0.0157], ["O", "2i", 0.0729, 0.3411, 0.8195], ["O", "2i", 0.0839, 0.9889, 0.8366], ["O", "2i", 0.0951, 0.6773, 0.8431], ["O", "2i", 0.1091, 0.4216, 0.3621], ["O", "2i", 0.1108, 0.7273, 0.3643], ["O", "2i", 0.1272, 0.0578, 0.3774], ["O", "2i", 0.272, 0.7382, 0.0235], ["O", "2i", 0.292, 0.0732, 0.0309], ["O", "2i", 0.2948, 0.3866, 0.0335], ["O", "2i", 0.3098, 0.1201, 0.5608], ["O", "2i", 0.3102, 0.8169, 0.5639], ["O", "2i", 0.3282, 0.462, 0.5773], ["O", "2i", 0.4788, 0.1374, 0.2236], ["O", "2i", 0.4835, 0.4786, 0.2411], ["O", "2i", 0.4885, 0.7839, 0.24]], "relaxed_in": "r²SCAN+U (U = 2.4 eV on Ni and 1 eV on V)", "starting_structure": "a calculated one from the Materials Project"}, "values": {"magnetic_order": "ferrimagnetic", "kind_of_order_is_decided_in_this_method": false, "net_moment_μB_per_formula_unit": 15.0, "magnetisation_T": 0.69, "site_moments_μB": {"Ni": -1.63, "V1": 1.48, "V2": 1.32, "V3": 1.47, "V4": 1.49, "V5": 1.45, "V6": 1.46, "V7": 1.51, "V8": 1.51, "V9": 1.49, "O3": -0.06, "O4": -0.05, "O6": -0.07, "O8": -0.06, "O9": -0.05, "O13": -0.05}, "spin_polarisation_at_fermi_level_percent": 100, "whole_band_gap_of_the_insulating_spin_eV": 3.3, "list_of_orders": [{"order": "the ground state's order (spins opposed in all of the Ni–V9 pairs at 2.74 Å, none of the V3–V4 pairs at 2.79 Å, none of the V2–V8 pairs at 2.79 Å, none of the V6–V9 pairs at 2.91 Å, all of the Ni–V5 pairs at 3.69 Å, all of the Ni–V2 pairs at 3.70 Å and all of the Ni–V6 pairs at 3.70 Å)", "energy_meV_per_magnetic_atom": -10.5}, {"order": "spins opposed in none of the Ni–V9 pairs at 2.74 Å, none of the V3–V4 pairs at 2.79 Å, all of the V2–V8 pairs at 2.79 Å, none of the V6–V9 pairs at 2.91 Å, none of the Ni–V5 pairs at 3.69 Å, all of the Ni–V2 pairs at 3.70 Å and none of the Ni–V6 pairs at 3.70 Å", "energy_meV_per_magnetic_atom": -0.2}, {"order": "parallel spins", "energy_meV_per_magnetic_atom": 0}]}, "ground_state": {"method": "r²SCAN+U", "program": "dft", "energy_above_hull_meV_per_atom": 16}, "notes_on_the_results": {"notes": ["By their coarse meshes of k-points, the list's energies can be several meV off.", "The lowest calculated mixture of competing phases rests on the fitted energy of Ni, with which that metal's compounds are usually off by 0.1 eV for each of its atoms, and seldom by over 0.3. Alloys and other metal-rich compounds of Ni are left out in r²SCAN+U, and one of them might lower the mixture.", "The magnetic order is undecided, since the lowest states are too close to rank with confidence. One of them has opposed spins and no net moment, and the values are for another. Spins are opposed in all of the Ni–V9 pairs at 2.73 Å and in none of the V1–V6 pairs at 2.78 Å.", "This is the lowest state found from 46 collinear starts. The list's distances and energies, per Ni or V atom, are from rougher runs with fewer k-points, on the structure relaxed from parallel spins. With the two compared states relaxed and with the full k-points, this state lies 12.7 meV per Ni or V atom below parallel spins. The list leaves out further states, from 0.0 up.", "The electrons with a U may settle in several states, and this is the lowest that a search found in this cell.", "It is a half-metal, with its gap in the minority spin.", "The crystal comes out as a metal with its U, which suits insulators: a U favours moments, and an order of charges or orbitals that would open a gap can be missed."]}}